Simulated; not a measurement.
{"formula": "LiGaO2", "space_group": "Pna2_1", "property": "an insulator's onset of absorption, refractive index and limiting solar efficiency", "method": {"name": "an absorption spectrum, starting from the crystal as relaxed in r²SCAN", "program": "dft", "settings": {"gap": "G0W0", "wavelength": 589, "thickness": 500}, "run_in": "r²SCAN", "by_quantity": ["optical gap: r²SCAN with independent particles and G₀W₀'s gap, where absorption reaches 1 per μm", "band gap: G₀W₀ from r²SCAN", "birefringence: r²SCAN with independent particles and G₀W₀'s gap, at 589 nm; in size", "birefringence: r²SCAN with independent particles and G₀W₀'s gap, at long wavelengths; in size", "electronic permittivity: r²SCAN with independent particles and G₀W₀'s gap; a mean over directions", "refractive index: r²SCAN with independent particles and G₀W₀'s gap, at 589 nm; a mean over directions", "refractive index: r²SCAN with independent particles and G₀W₀'s gap, at long wavelengths; a mean over directions"], "in_general": "Direct transitions are summed as independent particles, usually on r²SCAN's bands, and all are moved by one shift, to the chosen method's least direct gap. Excitons, local fields, phonons and spin–orbit coupling are left out. Abbe numbers are typically a quarter too high, and absorption near the edge is often only half the measured. The DFT code gives the shifted dielectric function and the gap's transitions, from few k-points, since it interpolates by k·p theory. Our own scripts work out the absorption, indices, Kane energy and a film's limiting efficiency under NREL's ASTM G173 spectrum.", "caveats": ["A shift to G₀W₀'s gap, with no excitons to draw the absorption back down, tends to make the index and its dispersion too low, most where the gap is wide."]}, "notes": ["A shift to G₀W₀'s gap, with no excitons to draw the absorption back down, tends to make the index and its dispersion too low, most where the gap is wide. Our tests of the index and the Abbe number were with HSE06's gap."], "values": {"photon_energy_at_which_absorption_reaches_1_per_μm_in_eV": 6.22, "height_of_the_onset_of_absorption_above_the_band_gap_in_eV": 0.03, "Kane_energy_of_the_transition_across_the_least_direct_gap_in_eV": 2.56, "spread_of_the_onset_of_absorption_between_polarisations_in_eV": 0.1, "absorption_coefficient_at_589_nm_in_per_μm": 0, "limiting_solar_efficiency_of_a_film_500_nm_thick_in_%": 0, "refractive_index_at_589_nm": 1.69, "refractive_index_at_589_nm_if_that_lies_below_the_direct_gap": 1.69, "long-wave_refractive_index_by_independent_particles": 1.67, "electronic_permittivity_by_independent_particles": 2.79, "birefringence_at_589_nm": 0.011, "birefringence_at_589_nm_if_that_lies_below_the_direct_gap": 0.011, "long-wave_birefringence_by_independent_particles": 0.01, "Abbe_number": 60.0, "band_gap_by_G₀W₀_to_which_the_spectrum_is_moved_in_eV": 6.2}, "structure": {"cell": {"a": 5.394, "b": 6.35, "c": 5.007}, "sites": [["Li", "4a", 0.0821, 0.1243, 0], ["Ga", "4a", 0.0828, 0.6261, -0.0042], ["O", "4a", 0.07, 0.6133, 0.6258], ["O", "4a", 0.0911, 0.1374, 0.6053]], "relaxed_in": "r²SCAN", "starting_structure": "a measured one from the Crystallography Open Database"}, "notes_on_the_results": {"notes": ["Optical spectrum by independent particles, in the DFT code with r²SCAN, without excitons, local fields, phonons or spin–orbit coupling. Every transition is moved up by 2.22 eV, which makes the least direct gap the same as in G₀W₀ from r²SCAN, 6.20 eV. That is also its band gap.", "The transition across r²SCAN's least direct gap, at Γ, is allowed: its Kane energy 2|p|²/m is 2.56 eV, as a mean over polarisations (0.00 along a, 0.00 along b and 7.7 along c). Another strong one lies only 0.10 eV higher, and isn't counted.", "Averaged over polarisations, absorption reaches 1 per μm (10⁴ cm⁻¹) at 6.22 eV, which is 0.03 eV above the band gap of 6.20 eV, and 10 per μm at 6.53 eV. At 589 nm (2.10 eV) there is none.", "Some polarisation reaches 1 per μm at 6.20 eV, and at 6.30 eV all of them do, a spread of 0.10 eV. By axis, it is first reached at 6.28 eV along a, 6.30 eV along b and 6.20 eV along c.", "Up to 13 eV, the mean ε₂ has peaks of 2.3 at 9.5 eV and 3.0 at 12.1 eV.", "With the ions held, the mean permittivity is 2.79 in the static limit, for a long-wave index of 1.67 and a birefringence of 0.010. At 589 nm the mean refractive index is 1.69 (1.69 along a, 1.68 along b and 1.69 along c), with a birefringence of 0.011. The mean index rises by 0.0115 from 656 to 486 nm, for an Abbe number of 60.0.", "So wide a gap takes little sunlight: a film 500 nm thick would have a limiting efficiency of 0.0%."]}, "run_times": {"this_calculation": ["G₀W₀@r²SCAN quasiparticle energies with their ground state, 5 runs (16 atoms): from 28 s (4 k-points, 445 bands, 100 eV screening cutoff) to 16 min (32 k-points, 445 bands, 100 eV screening cutoff) on 4 vCPUs (AMD EPYC), summing to 32 min.", "G₀W₀@r²SCAN quasiparticle energies with their ground state (16 atoms, 4 k-points, 1,705 bands, 260 eV screening cutoff): 3.9 min on 16 vCPUs (AMD EPYC).", "r²SCAN single point with band energies (16 atoms, 54 k-points, bands at 7 k-points): 6 s on 4 vCPUs (AMD EPYC).", "r²SCAN single point with independent-particle optics, 2 runs (16 atoms, 96 k-points): 12 s (1 k-point for the optics, 26 empty bands) and 9.2 min (41 empty bands) on 4 vCPUs (AMD EPYC).", "Together these used 3.8 vCPU-hours."]}}